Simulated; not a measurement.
{"formula": "Ti3V2W(PO4)6", "space_group": "R3", "property": "piezoelectric response", "method": {"name": "r²SCAN+U (U = 1.4 eV on Ti, 1 eV on V and 3 eV on W), from the Berry phases and stresses of strained cells, the Born charges and the vibrations at Γ, at 0 K, with those charges from Berry phases, and with the electronic permittivity in HSE06, in its magnetic order", "program": "dft", "known_error": "In our tests of r²SCAN on three crystals like wurtzite, d₃₃ was 2 to 20% from the measured one, and a soft crystal's coefficients, or those whose electrons' and atoms' parts largely cancel, can be much further off; none of those tests was on a magnet."}, "notes": ["Perturbation theory here doesn't take r²SCAN with spin, so the electronic permittivity, on which k² and g rest in part, is HSE06's. In our tests HSE06's electronic permittivity was 5% below the measured one in MnO, and 7 to 25% below PBEsol+U's in four oxides.", "The coefficients are the independent ones of one domain, in Voigt's notation, with x along a and y in the plane of a and b. e is for a held strain, and d for a free crystal. Both change sign in the inverted crystal.", "The values leave out spin–orbit coupling.", "The remaining notes are on the crystal's structure and ground state.", "The gap in r²SCAN+U may be too narrow, but a U on Mo or W can also open a gap in a crystal that is really a metal.", "The magnetic orders were compared without spin–orbit coupling, which is strong on W, and can change which is lowest.", "r²SCAN+U can choose the wrong magnetic order, or give one to a crystal that really has none."], "caution": "Some of these results are doubtful; see the notes after them.", "structure": {"cell": {"a": 8.655, "c": 20.748}, "sites": [["Ti", "3a", 0, 0, 0], ["Ti", "3a", 0, 0, 0.2114], ["Ti", "3a", 0, 0, 0.5043], ["V", "3a", 0, 0, 0.3569], ["V", "3a", 0, 0, 0.8604], ["W", "3a", 0, 0, 0.7202], ["P", "9b", 0.0074, 0.7104, 0.1074], ["P", "9b", 0.0389, 0.3685, 0.2753], ["O", "9b", 0.0086, 0.1758, 0.2774], ["O", "9b", 0.0254, 0.8278, 0.1656], ["O", "9b", 0.0218, 0.8266, 0.7876], ["O", "9b", 0.1308, 0.4543, 0.3373], ["O", "9b", 0.1313, 0.6675, 0.7121], ["O", "9b", 0.1527, 0.4742, 0.2167], ["O", "9b", 0.1654, 0.4771, 0.5995], ["O", "9b", 0.1713, 0.6835, 0.1027]], "relaxed_in": "r²SCAN+U (U = 1.4 eV on Ti, 1 eV on V and 3 eV on W)", "starting_structure": "a calculated one from the Materials Project"}, "values": {"largest_longitudinal_e_C_per_m2": 0.09, "largest_longitudinal_d_pC_per_N": 0.8, "largest_shear_d_pC_per_N": 1.2, "size_of_hydrostatic_d_pC_per_N": 0.4, "largest_longitudinal_g_mV_m_per_N": 9.4, "largest_thickness_coupling_k2_percent": 0.1, "largest_shear_thickness_coupling_k2_percent": 0.1, "largest_clamped_film_e31f_C_per_m2": 0.1, "largest_harvesting_figure_GPa": 0.13, "e_C_per_m2": {"e11": 0.04, "e14": 0.05, "e15": 0.03, "e22": 0.0, "e31": 0.01, "e33": 0.09}, "d_pC_per_N": {"d11": 0.4, "d14": 0.8, "d15": 0.4, "d22": 0.0, "d31": -0.2, "d33": 0.8}, "elastic_constants_GPa": {"C11": 225, "C12": 114, "C13": 96.9, "C33": 169, "C44": 70.7, "C14": -2.9, "C15": -2.0}}, "ground_state": {"method": "r²SCAN+U", "program": "dft", "energy_above_hull_meV_per_atom": 27, "magnetic_order": "ferrimagnetic", "kind_of_order_is_decided_in_this_method": false}, "notes_on_the_results": {"notes": ["The longitudinal e is largest in size along c, at +0.09 C/m². Of that, 0.00 comes from the electrons with the atoms held, and +0.09 from the atoms' shifts, to which the vibration at 1131 cm⁻¹ (71% O and 29% P, by kinetic energy) gives +0.07.", "A plate's most nearly longitudinal thickness vibration has a coupling k² of up to 0.1%, with the plate's normal along c. Along it, the static permittivity with the cell held is 9.2, and the stiffness against stretching is 169 GPa. A shear thickness vibration's k² is up to 0.1%, with the normal along (x, y, z) = (0.05, 0.90, 0.43). Its motion is along (x, y, z) = (0.85, 0.17, −0.49), with an e of 0.07 C/m² in size and a stiffness at zero field of 55.7 GPa. The static permittivity along that normal is 9.2.", "In a film that its substrate holds in the plane, the transverse coefficient e₃₁,f, which is the charge on its faces for a stretch in the plane, is up to 0.10 C/m² in size, with the film's normal along (x, y, z) = (0.47, 0.88, 0.00). With that normal, e₃₁,f is +0.10 C/m² for a stretch along (x, y, z) = (0.75, −0.39, −0.54), against −0.01 for one across that. Of the +0.10, +0.01 comes from the electrons with the atoms held, and +0.09 from the atoms' shifts, to which the vibration at 985 cm⁻¹ (64% O and 36% P, by kinetic energy) gives +0.20. The harvesting figure e₃₁,f²/ε is up to 0.13 GPa, with the normal along (x, y, z) = (0.47, 0.88, 0.00), where the film's relative permittivity is 9.2.", "In size, the largest longitudinal d is 0.8 pC/N, along c. The largest voltage coefficient g of a plate with electrodes on its faces, which is d over the free crystal's permittivity, both along its normal, is 9.4 mV m/N, along c. The largest shear coefficient of any cut is 1.2 pC/N in size, with the field along (x, y, z) = (0.10, 0.84, 0.54), and the shear in a plane that contains the field. The hydrostatic coefficient, which is the polarisation that an equal pressure on all sides gives, is 0.4 pC/N in size. For a field along the polar axis, in whichever sense gives the larger result, the least of the three principal strain coefficients is −0.2 pC/N. That is no further from zero than its error of 0.8 pC/N, so its sign isn't settled.", "No total e here reaches 0.1 C/m², and two programs' values can differ by 0.02 C/m², so e and the figures that follow from it are rough.", "For comparison, the crystal was relaxed again and calculated wholly in PBEsol, with a U of 4 eV on Ti, 2.4 eV on V and 6.2 eV on W. Its volume there is 0.4% larger. Its gap on the k-mesh is then 1.40 eV. That gives a largest longitudinal e of 0.08 C/m² and d of 0.6 pC/N. That relaxation, and any run in PBEsol with phonons or Berry phases, count in this record's times, but not in its values.", "The remaining notes are on the crystal's structure and ground state.", "The lowest calculated mixture of competing phases rests on the fitted energy of W, with which that metal's compounds are usually off by 0.1 eV for each of its atoms, and seldom by over 0.3. Alloys and other metal-rich compounds of W are left out in r²SCAN+U, and one of them might lower the mixture.", "The magnetic order is undecided, since the lowest states are too close to rank with confidence."]}, "run_times": {"this_property": ["r²SCAN+U finite-difference Γ-point phonons with their ground state (36 atoms, 4×4×4 k-mesh, spin-polarised): 64 min on 16 vCPUs (Intel Xeon).", "r²SCAN+U single point with Berry-phase polarisation, 78 runs (36 atoms, spin-polarised): from 56 s (5×5×5 k-mesh) to 7.8 min (6×6×6 k-mesh) on 16 vCPUs (Intel Xeon), summing to 3.9 h.", "HSE06 single point (36 atoms, 3×3×3 k-mesh, spin-polarised): 8.4 min on 16 vCPUs (Intel Xeon).", "HSE06 DFPT permittivity and Born charges with their ground state (36 atoms, 3×3×3 k-mesh, further k-points of its own for the field's response, spin-polarised): 11 min on 32 vCPUs (Intel Xeon).", "PBEsol+U single point, 2 runs (36 atoms, 3×3×3 k-mesh, spin-polarised): 45 to 46 s each on 4 vCPUs (Intel Xeon).", "PBEsol+U single point (36 atoms, 98 k-points, spin-polarised): 26 s on 16 vCPUs (Intel Xeon).", "PBEsol+U search for the lowest filling of the orbitals (36 atoms, 9 k-points, spin-polarised, light settings): 1.8 min on 4 vCPUs (Intel Xeon).", "PBEsol+U relaxation (36 atoms, 3×3×3 k-mesh, spin-polarised, 9 steps): 45 s on 16 vCPUs (Intel Xeon).", "PBEsol+U single point with band energies, 2 runs (36 atoms, 98 k-points, spin-polarised): 62 s (bands at 45 k-points) and 92 s (bands at 52 k-points) on 16 vCPUs (Intel Xeon).", "PBEsol+U DFPT Γ-point phonons, permittivity and Born charges with their ground state (36 atoms, 4×4×4 k-mesh, further k-points of its own for the field's response, spin-polarised): 28 min on 16 vCPUs (Intel Xeon).", "PBEsol+U single point with Berry-phase polarisation, 5 runs (36 atoms, 4×4×4 k-mesh, spin-polarised): 25 to 80 s each on 16 vCPUs (Intel Xeon), summing to 5.0 min.", "Together these used 98 vCPU-hours."]}}